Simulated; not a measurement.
{"material": "amorphous SiO₂/largely crystalline HfO₂ with an oxide layer of 50% Dy and 50% Nd", "family": "dipole layers between amorphous silica and largely crystalline hafnia", "design": {"dopant": "Dy", "codopant": "Nd", "share": 50}, "added_cations_1e14_per_cm2": {"Dy": 3.63, "Nd": 3.63}, "method": "Learned potentials made this structure. NEP89 quenched the two films, and PET-MAD relaxed them, and then, with every mass set to 25 u, melted the middle of the stack at 5000 K, held it at 3200 K for 4.5 ps, cooled it to 1400 K in 9 ps and then to 100 K, and relaxed it. r²SCAN in our DFT code at 500 eV (PAW, Γ point, dipole correction) then relaxed it for up to 12 steps, towards 0.12 eV/Å. Atoms tagged 0 stayed where the potentials put them, and those tagged 2 moved as one body. The undoped stacks' and crystalline oxides' values were calculated beforehand in our DFT code, with the same PAW files. A threshold shift is the vacuum step of a blank, which is the same stack with a layer of HfO₂, less this stack's. The learned potential is poor for open 4f shells, so it melted Y in place of Dy, and only the DFT relaxation tells the two apart. There Dy is trivalent, with its 4f electrons held in the core, so their levels are left out of the gap. The learned potential is poor for open 4f shells, so it melted La in place of Nd, and only the DFT relaxation tells the two apart. There Nd is trivalent, with its 4f electrons held in the core, so their levels are left out of the gap.", "check_against_measurements": "This method missed its check: for six elements, differences between mean shifts were 0.32 V off, where 0.25 was allowed and predicting no change gives 0.44. That supports a large change's direction, and not its size. The other quantities are unchecked. Measured with Dy alone, in other stacks: about −0.25 V from a 1 nm cap, of which an unknown share reached the interface (Van Elshocht et al., Journal of Vacuum Science and Technology B 27, 209, 2009). No measured shift was compared for Nd.", "limits": "There is no silicon channel, gate metal or fixed charge, and the layer was put at the interface by hand. The potentials have no explicit long-range electrostatics. PET-MAD's energies favour large dipoles more than r²SCAN's do, so it probably exaggerates differences between layers. The slab's free faces can set its gap. The melt's height is fixed by an assumed volume for each oxide, which the added thickness mostly repeats.", "note": "This is one small glass. Its step scatters from glass to glass by 0.6 to 1.2 V, depending on the layer, so only the mean of many is a prediction. A state's shares are as our DFT code divides it among the atoms, and another division would give other shares.", "caution": "Some of these results are doubtful; see the notes after them.", "zero_of_the_shifts": "The blank only adds HfO₂ to HfO₂, which should shift nothing, yet its vacuum step lies 0.26 ± 0.05 V from that of the stack with no layer, for an unknown cause. So the zero of these shifts is unsure by about that much, and those from the blank were mostly more negative than the measured ones.", "threshold_shift_of_all_cells_V": {"mean": -0.592, "standard_error": 0.069, "cells": 128, "mean_from_the_stack_with_no_layer": -0.327}, "r2SCAN": {"vacuum_step_hafnia_less_silica_eV": 0.311, "slab_gap_eV": 3.302, "highest_filled_state_shares": {"Si": 0.0, "O": 0.94, "Hf": 0.06, "Dy": 0.0, "Nd": 0.0}, "lowest_empty_state_shares": {"Si": 0.0, "O": 0.4, "Hf": 0.59, "Dy": 0.0, "Nd": 0.0}, "threshold_shift_V": -1.472, "largest_force_left_eV_per_angstrom": 0.105, "dopants": {"Dy": {"effective_coordination_number": 5.42, "oxygen_bond_angstrom": 2.286, "share_of_its_oxygens_on_Si": 0.39, "share_of_its_oxygens_on_Hf": 0.67}, "Nd": {"effective_coordination_number": 5.6, "oxygen_bond_angstrom": 2.403, "share_of_its_oxygens_on_Si": 0.24, "share_of_its_oxygens_on_Hf": 0.86}}, "Si_O_Si_bridges": 43, "oxygens_on_one_Si": 10, "O_O_bonds": 0}, "structure_from_the_learned_potentials": {"cell_angstrom": [10.5, 10.5, 30.0], "elements": "Si Si O O Si O Si O Si Si O O O O O O Si O O Si O O Si O O O O O Si O O O O Si O O Si Si O O Si O Si Si O O Si Si O O O O O O Si O O O O O O O Si O O Si O Si Si O O Si O O O O O O Hf O Hf O O O Hf O O O O O O O Hf O O Hf O O O Hf O Hf Hf Hf Hf O Hf O Hf Hf O Hf O O O O O Hf O O Hf Hf O O Hf Hf O O O O O O O O O Hf Hf O O O Hf O Hf Hf Dy O O O O O O Nd O O Dy Dy O Dy O Nd O O Nd Nd", "tags": "01010000111000011101111001001111111001100001110001010110001110011110111022211112211121111122122211112122122121122121211221212111121112221121111211111111111111111111", "positions_angstrom": [[4.026, 0.804, 6.409], [8.421, 2.791, 12.33], [7.85, 9.579, 5.563], [7.964, 6.752, 10.0], [6.425, 9.243, 6.321], [7.815, 1.216, 8.777], [9.622, 6.257, 6.238], [5.628, 2.714, 9.056], [5.582, 8.18, 11.516], [2.773, 2.645, 10.706], [0.976, 5.679, 12.026], [0.784, 2.546, 5.718], [5.471, 4.987, 5.769], [0.204, 5.222, 5.538], [9.85, 6.064, 7.857], [5.594, 7.713, 9.941], [6.87, 1.979, 9.834], [0.327, 10.488, 11.933], [6.724, 6.075, 7.83], [6.514, 6.477, 9.372], [10.48, 4.318, 9.979], [3.704, 3.955, 10.478], [0.456, 4.226, 11.535], [9.876, 7.841, 5.891], [8.093, 5.905, 5.729], [3.694, 1.481, 11.297], [2.8, 4.302, 5.657], [1.184, 4.244, 7.731], [8.396, 8.035, 10.902], [6.214, 0.859, 10.762], [1.186, 6.522, 9.577], [2.178, 2.124, 9.319], [8.773, 1.324, 12.951], [4.816, 4.088, 9.308], [5.817, 5.154, 10.011], [3.598, 0.368, 7.942], [8.024, 10.09, 8.686], [0.855, 7.025, 11.113], [1.856, 8.162, 11.669], [4.524, 2.376, 6.253], [1.084, 0.961, 6.021], [5.212, 10.276, 5.937], [9.383, 9.387, 6.133], [8.89, 10.317, 16.958], [9.7, 3.753, 12.396], [3.768, 4.845, 14.633], [1.238, 4.073, 6.119], [2.177, 0.593, 8.731], [4.113, 4.438, 7.91], [7.922, 3.141, 16.13], [6.049, 7.687, 5.922], [2.06, 10.132, 10.039], [2.629, 0.649, 5.541], [8.348, 9.434, 10.102], [10.079, 0.266, 13.39], [6.734, 9.429, 7.923], [9.28, 9.691, 7.738], [1.032, 0.646, 7.609], [7.766, 2.893, 10.839], [1.627, 3.109, 11.744], [9.382, 9.406, 13.843], [10.432, 10.447, 5.44], [4.257, 4.004, 6.352], [7.18, 8.284, 11.999], [7.388, 3.36, 13.454], [1.777, 9.823, 11.66], [2.707, 10.196, 12.947], [0.467, 5.274, 8.751], [5.024, 0.714, 11.833], [9.877, 7.658, 11.347], [5.302, 1.433, 13.226], [6.55, 6.152, 6.236], [5.212, 9.489, 23.748], [7.677, 8.07, 22.406], [2.662, 9.613, 23.862], [6.45, 10.315, 14.967], [1.096, 6.17, 20.221], [10.371, 0.903, 21.767], [6.958, 1.684, 14.814], [10.185, 9.641, 23.905], [9.513, 1.066, 23.552], [2.038, 7.936, 15.481], [1.509, 7.823, 18.157], [8.939, 1.098, 18.116], [9.28, 4.404, 23.419], [10.343, 9.664, 16.9], [2.62, 2.573, 16.319], [0.976, 2.779, 20.102], [5.621, 7.952, 17.988], [10.393, 4.492, 21.761], [2.773, 6.27, 23.789], [7.701, 4.218, 22.235], [5.581, 9.596, 16.694], [0.277, 2.729, 23.698], [8.146, 6.096, 23.88], [6.433, 9.674, 22.179], [8.681, 0.814, 15.664], [6.024, 0.967, 17.778], [3.858, 2.618, 19.679], [4.626, 4.187, 16.281], [5.241, 1.014, 21.943], [4.624, 8.207, 19.649], [3.916, 7.952, 23.3], [1.606, 2.725, 22.173], [5.166, 1.011, 19.679], [2.429, 7.98, 21.886], [1.318, 9.676, 22.255], [5.474, 8.062, 15.279], [3.968, 0.766, 23.552], [10.429, 0.636, 19.63], [10.428, 7.941, 21.825], [9.338, 7.745, 23.457], [0.086, 6.156, 23.761], [8.734, 3.853, 18.926], [2.507, 4.518, 21.945], [9.365, 9.466, 19.578], [5.494, 1.456, 24.56], [2.334, 2.904, 18.343], [6.083, 9.743, 20.202], [8.364, 2.676, 24.261], [6.642, 6.044, 22.362], [10.388, 4.625, 19.627], [7.752, 0.586, 22.831], [1.254, 1.126, 18.111], [4.036, 4.653, 23.454], [4.867, 4.73, 19.723], [5.108, 4.587, 21.777], [0.847, 4.235, 17.889], [7.604, 6.151, 13.5], [3.193, 2.73, 23.623], [3.876, 6.397, 19.733], [3.908, 9.879, 18.659], [3.562, 4.523, 17.96], [5.265, 6.482, 23.736], [2.446, 0.862, 22.031], [1.4, 6.18, 22.191], [7.369, 2.654, 18.182], [5.095, 8.009, 21.671], [5.725, 4.009, 24.24], [1.307, 9.744, 20.188], [8.246, 4.973, 14.96], [9.596, 6.465, 18.738], [0.208, 7.951, 19.612], [6.554, 2.523, 23.321], [7.682, 8.248, 14.55], [6.079, 4.292, 18.064], [5.237, 2.435, 15.542], [4.888, 9.598, 11.811], [6.254, 5.164, 15.566], [6.596, 2.325, 19.98], [4.759, 7.185, 12.46], [5.476, 5.12, 13.227], [3.732, 10.185, 15.725], [6.521, 6.084, 20.224], [2.027, 9.629, 17.169], [3.282, 1.444, 14.555], [7.709, 9.196, 16.95], [3.613, 8.413, 14.178], [0.656, 1.1, 14.317], [7.4, 6.477, 18.022], [8.702, 6.667, 15.95], [10.204, 4.521, 15.183], [0.69, 6.394, 16.423], [10.436, 2.458, 16.117]]}, "structure_after_r2SCAN": {"cell_angstrom": [10.5, 10.5, 30.0], "elements": "Si Si O O Si O Si O Si Si O O O O O O Si O O Si O O Si O O O O O Si O O O O Si O O Si Si O O Si O Si Si O O Si Si O O O O O O Si O O O O O O O Si O O Si O Si Si O O Si O O O O O O Hf O Hf O O O Hf O O O O O O O Hf O O Hf O O O Hf O Hf Hf Hf Hf O Hf O Hf Hf O Hf O O O O O Hf O O Hf Hf O O Hf Hf O O O O O O O O O Hf Hf O O O Hf O Hf Hf Dy O O O O O O Nd O O Dy Dy O Dy O Nd O O Nd Nd", "tags": "01010000111000011101111001001111111001100001110001010110001110011110111022211112211121111122122211112122122121122121211221212111121112221121111211111111111111111111", "positions_angstrom": [[4.026, 0.804, 6.409], [8.288, 2.677, 12.308], [7.85, 9.579, 5.563], [7.915, 6.75, 9.984], [6.425, 9.243, 6.321], [7.815, 1.216, 8.777], [9.622, 6.257, 6.238], [5.628, 2.714, 9.056], [5.43, 8.066, 11.437], [2.722, 2.622, 10.698], [0.852, 5.602, 12.03], [0.784, 2.546, 5.718], [5.471, 4.987, 5.769], [0.204, 5.222, 5.538], [9.85, 6.064, 7.857], [5.498, 7.651, 9.849], [6.812, 1.914, 9.819], [0.18, 10.353, 11.832], [6.724, 6.075, 7.83], [6.478, 6.442, 9.366], [10.422, 4.301, 9.945], [3.678, 3.92, 10.487], [0.344, 4.149, 11.514], [9.876, 7.841, 5.891], [8.093, 5.905, 5.729], [3.614, 1.427, 11.252], [2.8, 4.302, 5.657], [1.184, 4.244, 7.731], [8.31, 8.019, 10.924], [6.114, 0.756, 10.662], [1.187, 6.484, 9.594], [2.162, 2.126, 9.286], [8.612, 1.181, 12.855], [4.796, 4.064, 9.32], [5.802, 5.117, 10.02], [3.598, 0.368, 7.942], [8.024, 10.09, 8.686], [0.766, 6.951, 11.122], [1.779, 8.086, 11.656], [4.524, 2.376, 6.253], [1.084, 0.961, 6.021], [5.212, 10.276, 5.937], [9.383, 9.387, 6.133], [8.599, 9.977, 16.825], [9.586, 3.621, 12.342], [3.564, 4.357, 14.41], [1.238, 4.073, 6.119], [2.177, 0.593, 8.731], [4.113, 4.438, 7.91], [7.681, 2.828, 16.055], [6.049, 7.687, 5.922], [1.998, 10.095, 9.998], [2.629, 0.649, 5.541], [8.298, 9.419, 10.112], [9.856, 0.052, 13.268], [6.734, 9.429, 7.923], [9.28, 9.691, 7.738], [1.032, 0.646, 7.609], [7.664, 2.837, 10.822], [1.543, 3.058, 11.701], [9.1, 9.186, 13.594], [10.432, 10.447, 5.44], [4.257, 4.004, 6.352], [7.018, 8.186, 11.952], [7.192, 3.198, 13.388], [1.658, 9.748, 11.598], [2.581, 10.117, 12.872], [0.467, 5.274, 8.751], [4.919, 0.585, 11.731], [9.798, 7.592, 11.32], [5.22, 1.26, 13.131], [6.55, 6.152, 6.236], [4.809, 9.036, 23.603], [7.275, 7.616, 22.26], [2.259, 9.159, 23.716], [6.125, 10.04, 14.868], [0.708, 5.733, 20.07], [9.984, 0.473, 21.616], [6.709, 1.383, 14.716], [9.782, 9.187, 23.759], [9.111, 0.613, 23.406], [1.739, 7.566, 15.337], [1.185, 7.44, 18.036], [8.655, 0.76, 17.978], [8.878, 3.95, 23.273], [10.016, 9.256, 16.755], [2.303, 2.237, 16.193], [0.606, 2.355, 19.938], [5.412, 7.478, 17.815], [9.991, 4.044, 21.604], [2.37, 5.817, 23.644], [7.299, 3.765, 22.089], [5.271, 9.21, 16.598], [-0.126, 2.276, 23.553], [7.744, 5.642, 23.734], [6.03, 9.221, 22.033], [8.424, 0.481, 15.53], [5.725, 0.572, 17.662], [3.534, 2.196, 19.502], [4.339, 3.853, 16.149], [4.838, 0.56, 21.797], [4.372, 7.73, 19.459], [3.514, 7.499, 23.154], [1.204, 2.272, 22.027], [4.846, 0.585, 19.544], [2.027, 7.526, 21.74], [0.915, 9.222, 22.11], [5.182, 7.746, 15.092], [3.566, 0.313, 23.407], [10.132, 0.232, 19.484], [10.02, 7.493, 21.67], [8.936, 7.292, 23.311], [-0.316, 5.702, 23.615], [8.28, 3.599, 18.822], [2.104, 4.064, 21.8], [9.041, 9.084, 19.412], [5.091, 1.003, 24.415], [1.998, 2.523, 18.193], [5.739, 9.311, 20.053], [7.961, 2.222, 24.115], [6.24, 5.591, 22.217], [10.019, 4.209, 19.481], [7.35, 0.132, 22.685], [0.947, 0.738, 17.926], [3.633, 4.2, 23.308], [4.477, 4.331, 19.583], [4.71, 4.144, 21.621], [0.463, 3.819, 17.734], [7.404, 5.954, 13.451], [2.79, 2.277, 23.478], [3.488, 5.99, 19.592], [3.666, 9.39, 18.414], [3.204, 4.156, 17.804], [4.862, 6.029, 23.591], [2.044, 0.408, 21.886], [0.997, 5.726, 22.046], [7.042, 2.252, 18.076], [4.698, 7.57, 21.52], [5.322, 3.555, 24.095], [0.976, 9.327, 20.037], [8.003, 4.692, 14.888], [9.27, 6.075, 18.547], [-0.148, 7.548, 19.468], [6.151, 2.07, 23.175], [7.444, 8.012, 14.506], [5.714, 3.857, 17.945], [4.996, 2.086, 15.525], [4.714, 9.484, 11.648], [5.994, 4.878, 15.517], [6.299, 1.857, 19.873], [4.6, 7.032, 12.329], [5.307, 5.016, 13.183], [3.432, 9.844, 15.6], [6.11, 5.688, 20.06], [1.708, 9.234, 17.003], [3.11, 1.182, 14.49], [7.393, 8.892, 16.782], [3.299, 8.174, 14.052], [0.408, 0.807, 14.265], [7.078, 5.895, 17.905], [8.451, 6.374, 15.891], [9.926, 4.2, 15.089], [0.303, 6.064, 16.369], [10.141, 2.122, 16.014]]}, "notes_on_the_results": {"known_limit": "Where our DFT code holds a lanthanide's 4f shell in the core, it uses pslibrary's PAW files with an added f projector. That projector was set by agreement with VASP, so a repeat in VASP isn't wholly independent. "}, "run_times": ["melt and quench of 2 cells with the learned potential PET-MAD, 64 runs (164 atoms): 3,372 to 6,911 s each on 4 vCPUs (AMD EPYC).", "r²SCAN relaxation in our DFT code, 128 runs (164 atoms): 130 to 1,704 s each on 16 vCPUs (AMD EPYC, Intel Xeon).", "HSE06 single point in our DFT code, 4 runs (164 atoms): 450 to 790 s each on 16 vCPUs (AMD EPYC)."]}